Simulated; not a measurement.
{"formula": "Y5Ru4Ga", "space_group": "P4/mmm", "property": "Mössbauer parameters", "of": {"nucleus": "99Ru"}, "method": {"name": "r²SCAN", "program": "dft", "known_error": "In our tests its isomer shifts missed 11 measured ones by 0.06 mm/s on average, of a range of 1.9."}, "notes": ["The parameters are for atoms at rest. Velocities are for the γ ray of 89.4 keV. The coupling is eQVzz, for the excited level's tabulated quadrupole moment Q of +231 mb (Stone, IAEA, INDC(NDS)-0833, 2021). A site's number counts its element's sites in the structure's order.", "The isomer shift is against Ru metal, from the density at the nucleus by a straight line that is fitted to the measured shifts of 11 sites. Four of those are complex ions, which we calculated in salts of our own choice. We haven't compared this nucleus's calculated couplings with measured ones."], "structure": {"cell": {"a": 3.428, "c": 17.21}, "sites": [["Y", "1a", 0, 0, 0], ["Y", "2g", 0, 0, 0.1953], ["Y", "2g", 0, 0, 0.3891], ["Ru", "2h", 0.5, 0.5, 0.0989], ["Ru", "2h", 0.5, 0.5, 0.2968], ["Ga", "1d", 0.5, 0.5, 0.5]], "relaxed_in": "r²SCAN", "starting_structure": "a calculated one from the Alexandria database"}, "values": {"sites": {"Ru1": {"isomer_shift_mm_per_s": -0.21, "quadrupole_coupling_mm_per_s": -0.04, "Vzz_1e21_V_per_m2": -0.49, "asymmetry": 0, "Vzz_axis": "along c"}, "Ru2": {"isomer_shift_mm_per_s": -0.15, "quadrupole_coupling_mm_per_s": 0.14, "Vzz_1e21_V_per_m2": 1.79, "asymmetry": 0, "Vzz_axis": "along c"}}, "mean_isomer_shift_mm_per_s": -0.18}, "ground_state": {"method": "r²SCAN", "program": "dft", "energy_above_hull_meV_per_atom": 38, "magnetic_order": "none"}, "notes_on_the_results": {"notes": ["At Ru1, a coarser mesh of k-points changes the quadrupole coupling by 0.01 mm/s.", "By Löwdin's projections, Ru1's d orbitals hold 7.57 electrons, and dxy + dx²−y² − (dxz + dyz)/2 − dz² is −0.01, with z along the axis of Vzz; Ru2's d orbitals hold 7.54 electrons, and dxy + dx²−y² − (dxz + dyz)/2 − dz² is +0.01, with z along the axis of Vzz. These counts move charge from anions to cations, so they compare only between sites with like neighbours, and to about 0.03 electron. A positive imbalance makes Vzz more positive, but uneven p orbitals, which aren't counted, often outweigh it."]}, "run_times": {"this_property": ["r²SCAN single point with electric field gradients, 2 runs (10 atoms): 10 s (1,014 k-points) and 15 s (1,944 k-points) on 16 vCPUs (AMD EPYC).", "r²SCAN single point (10 atoms, 400 k-points): 27 s on 4 vCPUs (AMD EPYC).", "Together these used 8.5 vCPU-minutes."]}}